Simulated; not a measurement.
{"formula": "CsAg2GaF6", "space_group": "R-3", "property": "spin–orbit splittings at the band edges", "method": {"name": "r²SCAN with spin–orbit coupling", "program": "dft", "known_error": "In our tests on 11 semiconductors with no atom heavier than tellurium, r²SCAN's split-off energies were typically 5% under the measured ones (in Carrier and Wei, arXiv:cond-mat/0403409), while its gaps are usually too narrow, and its spin splittings have had only one test against measurement (Sakano et al., arXiv:1205.3005)."}, "notes": ["The bands, and so the gap, were made self-consistent with spin–orbit coupling, with no atom moved.", "The crystal has an inversion, which with time reversal keeps every level twofold, so no band's spins are split.", "The remaining notes are on the crystal's structure and ground state.", "r²SCAN puts Cu's and Ag's filled d levels too high, so such a compound's gap is typically 1 to 2 eV too narrow, and can close."], "structure": {"cell": {"a": 6.321, "c": 14.742}, "sites": [["Cs", "3a", 0, 0, 0], ["Ag", "6c", 0, 0, 0.2798], ["Ga", "3b", 0, 0, 0.5], ["F", "18f", 0.0464, 0.2632, 0.4244]], "relaxed_in": "r²SCAN", "starting_structure": "a calculated one from the Alexandria database"}, "values": {"r²SCAN_gap_without_the_coupling_eV": 2.81, "r²SCAN_gap_with_the_coupling_eV": 2.71, "valence_top_at": "Γ", "conduction_bottom_at": "Γ", "valence_spin_splitting_meV": 0, "valence_spin_splitting_coefficient_α_eV_Å": 0, "conduction_spin_splitting_meV": 0, "conduction_spin_splitting_coefficient_α_eV_Å": 0}, "ground_state": {"method": "r²SCAN", "program": "dft", "energy_above_hull_meV_per_atom": 47, "magnetic_order": "none"}, "notes_on_the_results": {"notes": ["Without the coupling, neither edge is a threefold level that lies clear of the other bands, so no split-off energy is given."]}, "run_times": {"this_property": ["r²SCAN+SOC single point with band energies (10 atoms, 4×4×4 k-mesh, with a search for the band edges over many further k-points): 7 s on 16 vCPUs (Intel Xeon)."]}}